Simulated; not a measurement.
{"formula": "CrSb2F", "space_group": "I4/mmm", "property": "altermagnetism and spin splitting", "method": {"name": "r²SCAN", "program": "dft", "known_error": "Its classing of a given order agreed with a second analysis for all 137 antiferromagnets in our tests, so it is as sure as the calculated order and structure."}, "notes": ["The values leave out spin–orbit coupling.", "The remaining notes are on the crystal's structure and ground state.", "r²SCAN can give a metal moments that are too large, or that the real one lacks, and can choose the wrong order."], "caution": "The crystal's structure or ground state is in some doubt; see the notes after the results.", "structure": {"cell": {"a": 4.499, "c": 7.215}, "sites": [["Cr", "2a", 0, 0, 0], ["Sb", "4d", 0, 0.5, 0.25], ["F", "2b", 0, 0, 0.5]], "relaxed_in": "r²SCAN", "starting_structure": "a calculated one from the Alexandria database"}, "values": {"is_altermagnet": false, "largest_spin_moment_within_a_sphere_μB": 3.56}, "ground_state": {"method": "r²SCAN", "program": "dft", "energy_above_hull_meV_per_atom": 594, "magnetic_order": "antiferromagnetic"}, "notes_on_the_results": {"notes": ["In the calculated order, spins are parallel out to 4.50 Å, and opposed in all of the Cr–Cr pairs at 4.81 Å and in none at 6.36 Å. The real crystal's pattern can be another.", "It isn't an altermagnet, since a translation takes one spin's atoms to the other's, which makes the two spins' bands the same at every k-point. None of the orders that were searched is one.", "The remaining notes are on the crystal's structure and ground state.", "The crystal's relaxation began in space group Fm-3m with 4 atoms in the primitive cell, and didn't keep that symmetry.", "Against the structure on which the magnetic orders were first compared, the lowest one's relaxation strains the crystal by up to 8.3%."]}}